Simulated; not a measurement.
{"series": "A metal's adatom takes a ligand from the terrace and desorbs (the metal and its face: Co on Co(0001); the element that it takes: Cl; its other ligands, which are O atoms: 0; the atoms of that element on the cell's terrace: 1)", "what_changes": "the atoms of that element that it already has", "about": "These values are gathered from the members' own records, and the series may have further members that aren't given here. A pair of members is compared in the methods that have both. The methods disagree on it if two put it in opposite orders, each by more than any stated margin, and it's otherwise too close to tell if one is within that margin. Signs are counted likewise. A percentage is null where the mean size is within the margin. Agreement between methods doesn't show that they're right.", "quantities": [{"quantity": "the barrier to the ligand's uptake, from the lowest earlier minimum, in eV", "methods_and_checks": ["Plane-wave PAW DFT on slabs in the DFT code, with no zero-point terms. A learned potential proposed the structures, r²SCAN+rVV10 converged them, and any other method is a single point on those. This sort of step hasn't been checked against measurements. In a related check of 14 measured bonds of H, O, Cl and I atoms to metals, r²SCAN+rVV10 overbound by a mean 12% (28% in the four with a halogen), where RPBE erred by 5%. The methods' agreement is therefore also counted without them. Each member's path starts from just one arrangement. So a difference of several tenths of an eV, or as much as a barrier itself, may only reflect the side from which the ligand comes, or a missed path."], "members": [{"member": "0", "note": "Its own record lists a doubt.", "rev-vdW-DF2": 0.27}, {"member": "1", "note": "Its own record lists a doubt. The barrier counts from before a move of 2.0 Å to the path's start, whose own saddle wasn't located. ", "r²SCAN+rVV10": 0.32, "rev-vdW-DF2": 0.38, "RPBE": 0.55}, {"member": "2", "note": "Its own record lists a doubt. Its saddle is very loose, or another motion's. The barrier's saddle is that of the approach across the terrace, with the new bond's atoms still 3.7 Å apart.", "r²SCAN+rVV10": 0.28}]}, {"quantity": "the reaction energy of the ligand's uptake, to the lowest adsorbed product found, in eV", "methods_and_checks": ["Plane-wave PAW DFT on slabs in the DFT code, with no zero-point terms. A learned potential proposed the structures, r²SCAN+rVV10 converged them, and any other method is a single point on those. This sort of step hasn't been checked against measurements. In a related check of 14 measured bonds of H, O, Cl and I atoms to metals, r²SCAN+rVV10 overbound by a mean 12% (28% in the four with a halogen), where RPBE erred by 5%. The methods' agreement is therefore also counted without them."], "members": [{"member": "0", "note": "Its own record lists a doubt.", "r²SCAN+rVV10": 0.06, "RPBE": -0.24}, {"member": "1", "note": "Its own record lists a doubt.", "r²SCAN+rVV10": 0.1, "rev-vdW-DF2": 0.07}, {"member": "2", "note": "Its own record lists a doubt.", "r²SCAN+rVV10": 0.07}]}, {"quantity": "the desorption energy of the lowest adsorbed product found, in eV", "methods_and_checks": ["Plane-wave PAW DFT on slabs in the DFT code, with no zero-point terms. A learned potential proposed the structures, r²SCAN+rVV10 converged them, and any other method is a single point on those. This sort of step hasn't been checked against measurements. In a related check of 14 measured bonds of H, O, Cl and I atoms to metals, r²SCAN+rVV10 overbound by a mean 12% (28% in the four with a halogen), where RPBE erred by 5%. The methods' agreement is therefore also counted without them."], "members": [{"member": "0", "note": "Its own record lists a doubt.", "r²SCAN+rVV10": 3.87, "rev-vdW-DF2": 3.74, "RPBE": 3.05}, {"member": "1", "note": "Its own record lists a doubt.", "r²SCAN+rVV10": 3.18, "rev-vdW-DF2": 3.23, "RPBE": 1.91}, {"member": "2", "note": "Its own record lists a doubt.", "r²SCAN+rVV10": 4.47, "rev-vdW-DF2": 3.86}]}, {"quantity": "the reaction energy, to the product in the gas, in eV", "methods_and_checks": ["Plane-wave PAW DFT on slabs in the DFT code, with no zero-point terms. A learned potential proposed the structures, r²SCAN+rVV10 converged them, and any other method is a single point on those. This sort of step hasn't been checked against measurements. In a related check of 14 measured bonds of H, O, Cl and I atoms to metals, r²SCAN+rVV10 overbound by a mean 12% (28% in the four with a halogen), where RPBE erred by 5%. The methods' agreement is therefore also counted without them."], "members": [{"member": "0", "note": "Its own record lists a doubt.", "r²SCAN+rVV10": 3.92, "rev-vdW-DF2": 3.91, "RPBE": 2.81}, {"member": "1", "note": "Its own record lists a doubt.", "r²SCAN+rVV10": 3.28, "rev-vdW-DF2": 3.3, "RPBE": 2.14}, {"member": "2", "note": "Its own record lists a doubt.", "r²SCAN+rVV10": 4.54, "rev-vdW-DF2": 4.26, "RPBE": 2.65}], "agreement": {"margin": 0.03, "all methods but RPBE": {"on_each_member's_sign": {"agree": 3, "disagree": 0}, "on_each_pair's_order": {"agree": 3, "disagree": 0}}, "all methods": {"on_each_member's_sign": {"agree": 3, "disagree": 0}, "on_each_pair's_order": {"agree": 2, "disagree": 1}}, "rev-vdW-DF2 against r²SCAN+rVV10": {"on_each_member's_sign": {"agree": 3, "disagree": 0}, "on_each_pair's_order": {"agree": 3, "disagree": 0}, "mean_difference": -0.09, "mean_absolute_difference_as_percent_of_the_mean_size": 2.6, "mean_absolute_difference_in_changes_between_members_as_percent_of_their_mean_size": 23.8}, "RPBE against r²SCAN+rVV10": {"on_each_member's_sign": {"agree": 3, "disagree": 0}, "on_each_pair's_order": {"agree": 2, "disagree": 1}, "mean_difference": -1.38, "mean_absolute_difference_as_percent_of_the_mean_size": 35.3, "mean_absolute_difference_in_changes_between_members_as_percent_of_their_mean_size": 61.9}}}]}